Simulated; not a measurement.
{"formula": "BiRhSe", "space_group": "P2_13", "property": "point defect", "of": {"defect": "N on Se's site"}, "method": {"name": "HSE06 supercell at one k-point, with the atoms held where r²SCAN left them after a search in PBEsol, and corrected for its size", "program": "VASP 6.6.1, with our DFT code for the band gap and the permittivities, and pydefect 0.10.1 for the correction", "known_error": "Only two deep acceptors' levels were checked, which were 0.06 and 0.13 eV deeper than measured."}, "notes": ["Only the nearest neighbours are listed, so longer bonds may be left out.", "The remaining notes are on the crystal's structure and ground state.", "The ground state's two gaps alone don't show whether spin–orbit coupling has inverted the bands.", "Without spin–orbit coupling, the gap in r²SCAN of a compound of Pb, Bi or Po can be far wider than the real one, as it is in PbTe and Bi₂Te₃.", "With spin–orbit coupling a gap in r²SCAN is usually too narrow, unless the bands are inverted, so it needn't be nearer the real one than the gap without."], "structure": {"cell": {"a": 6.34}, "sites": [["Bi", "4a", 0.3709, 0.3709, 0.3709], ["Rh", "4a", 0.0127, 0.0127, 0.0127], ["Se", "4a", 0.6219, 0.6219, 0.6219]], "relaxed_in": "r²SCAN", "starting_structure": "a calculated one from the Materials Project"}, "values": {"host_band_gap_eV": 0.7}, "ground_state": {"method": "r²SCAN", "program": "our DFT code", "energy_above_hull_meV_per_atom": 0, "magnetic_order": "none"}, "notes_on_the_results": {"notes": ["Charges from +1 to −1 were calculated, in a supercell of 48 atoms whose images lie 11.0 Å apart. There, at one k-point, VASP relaxed seven defect structures with PBEsol, and then, with r²SCAN, the best at each charge that the defect held. A relaxation stops, often at its first step in the second functional, once it is predicted to gain under 4 meV more in the first or 8 meV in the second, and that gain is counted. One that runs out of steps may have up to 50 meV left. The size correction (after Kumagai and Oba) uses a static permittivity of 35.", "VASP then ran HSE06 on three of the defect's structures and on the perfect cell, with the atoms held. Those are the states that were stable in r²SCAN or might become so, and the hybrid hasn't tested any other charge. The valence-band top is the perfect cell's highest level, moved by r²SCAN's step from its k-point to the true top, and the gap of 0.7 eV is HSE06's by our DFT code. These values leave out spin–orbit coupling, which narrows the ground state's gap by 0.11 eV.", "As the Fermi level rises through the gap, the defect's charge goes from +1 to 0, then −1. (+1/0) lies 0.16 eV above the valence-band top and 0.54 eV below the conduction-band bottom. (0/−1) lies 0.55 eV above the valence-band top and 0.16 eV below the conduction-band bottom.", "Counting from the valence-band top, the study from r²SCAN's energies, in the same gap, has (+1/0) at 0.38 eV; (0/−1) at 0.53 eV.", "At a charge of −1, it has 1 Bi at 2.30 Å and 3 Rh at 2.36 to 2.46 Å, where Se had 3 Rh at 2.56 Å and 1 Bi at 2.76 Å. At a charge of 0, with one unpaired electron and 71% of the atoms' spin on one N and one Rh, it has 2 Rh at 2.06 to 2.13 Å and 1 Bi at 2.36 Å, where Se had 3 Rh at 2.56 Å and 1 Bi at 2.76 Å, and lies 0.7 Å off the site. At a charge of +1, it has 2 Rh at 1.97 to 2.02 Å and 1 Bi at 2.43 Å, where Se had 3 Rh at 2.56 Å and 1 Bi at 2.76 Å, and lies 0.8 Å off the site."]}, "run_times": {"this_property": ["Our DFT code, HSE06 single point with band energies (12 atoms, 54 k-points, bands at 4 k-points): 3.2 min on 16 vCPUs (Intel Xeon).", "Our DFT code, HSE06 single point (12 atoms, 54 k-points): 29 s on 16 vCPUs (Intel Xeon).", "Our DFT code, r²SCAN single point with band energies (12 atoms, 5×5×5 k-mesh, bands at 4 k-points): 16 s on 4 vCPUs (Intel Xeon).", "Our DFT code, r²SCAN DFPT Γ-point phonons, permittivity and Born charges with their ground state (12 atoms, 250 k-points, 360-point k-mesh for the field's response in a reduced basis): 33 min on 16 vCPUs (Intel Xeon).", "pydefect, finite-size charge corrections, 8 runs: 2 s each on 4 vCPUs (AMD EPYC), summing to 16 s.", "Its runs, timed or not, include those on the perfect crystal, and the semilocal search for the defect's structures."]}}